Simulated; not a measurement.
{"formula": "Li2NbVOs2Ge2", "space_group": "P-4m2", "property": "spin–orbit splittings at the band edges", "method": {"name": "r²SCAN with spin–orbit coupling", "program": "dft", "known_error": "In our tests on 11 semiconductors with no atom heavier than tellurium, r²SCAN's split-off energies were typically 5% under the measured ones (in Carrier and Wei, arXiv:cond-mat/0403409), while its gaps are usually too narrow, and its spin splittings have had only one test against measurement (Sakano et al., arXiv:1205.3005)."}, "notes": ["The bands, and so the gap, were made self-consistent with spin–orbit coupling, with no atom moved.", "The remaining notes are on the crystal's structure and ground state.", "In an intermetallic compound, boride, carbide or silicide of a transition metal, the gap in r²SCAN can be too wide as well as too narrow."], "caution": "Some of these results are doubtful; see the notes after them.", "values": {"r²SCAN_gap_without_the_coupling_eV": 0.18, "r²SCAN_gap_with_the_coupling_eV": 0.17, "valence_top_at": "R", "conduction_bottom_at": "M", "valence_spin_splitting_meV": 0, "valence_spin_splitting_coefficient_α_eV_Å": 0.18, "conduction_spin_splitting_meV": 0, "conduction_spin_splitting_coefficient_α_eV_Å": "under 0.05"}, "structure": {"cell": {"a": 4.258, "c": 6.046}, "sites": [["Li", "2g", 0, 0.5, 0.2636], ["Nb", "1a", 0, 0, 0], ["V", "1c", 0.5, 0.5, 0.5], ["Os", "2g", 0, 0.5, 0.7427], ["Ge", "1b", 0.5, 0.5, 0], ["Ge", "1d", 0, 0, 0.5]], "relaxed_in": "r²SCAN", "starting_structure": "a calculated one from the Open Quantum Materials Database"}, "ground_state": {"method": "r²SCAN", "program": "dft", "energy_above_hull_meV_per_atom": 0, "magnetic_order": "none"}, "notes_on_the_results": {"notes": ["r²SCAN's gap with the coupling, 0.17 eV, is well under HSE06's with spin–orbit coupling, 0.58, which can make the spin splittings many times too large.", "Without the coupling, neither edge is a threefold level that lies clear of the other bands, so no split-off energy is given.", "Spins at the valence edge: the band's two branches lie within 1 meV of each other. Near R they part by 2αk, with a linear coefficient α of 0.18 eV Å along [1 0 0], 0.11 along [0 1 0], and next to nothing at right angles to both. The spins circle round the point at right angles to k, in Rashba's pattern. Their component along any one axis makes up at most 61% of their squared length, with each direction of k weighted by its splitting squared. The points that are equivalent to it, or nearly, have other axes, and over them all the share is 50%. Rashba's pattern makes up 99% of the spins' squared length, with the same weights.", "Spins at the conduction edge: the band's two branches lie within 1 meV of each other. Near M they have no splitting that is linear in k, or one with a coefficient under 0.05 eV Å. The fit gives about 0.029, which is too small to be resolved here."]}, "run_times": {"this_property": ["r²SCAN+SOC single point with band energies (8 atoms, 150 k-points, with a search for the band edges over many further k-points): 24 s on 16 vCPUs (Intel Xeon)."]}}